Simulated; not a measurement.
{"material": "amorphous SiO₂/largely crystalline HfO₂ with an oxide layer of 75% Th and 25% Sr", "family": "dipole layers between amorphous silica and largely crystalline hafnia", "design": {"dopant": "Sr", "codopant": "Th", "share": 75}, "added_cations_1e14_per_cm2": {"Sr": 1.81, "Th": 5.44}, "method": "Learned potentials made this structure. NEP89 quenched the two films, and PET-MAD relaxed them, and then, with every mass set to 25 u, melted the middle of the stack at 5000 K, held it at 3200 K for 4.5 ps, cooled it to 1400 K in 9 ps and then to 100 K, and relaxed it. r²SCAN at 500 eV (PAW, Γ point, dipole correction) then relaxed it for up to 12 steps, towards 0.12 eV/Å. Atoms tagged 0 stayed where the potentials put them, and those tagged 2 moved as one body. The undoped stacks' and crystalline oxides' values were calculated beforehand in the DFT code, with the same PAW files. A threshold shift is the vacuum step of a blank, which is the same stack with a layer of HfO₂, less this stack's.", "check_against_measurements": "This method missed its check: for six elements, differences between mean shifts were 0.32 V off, where 0.25 was allowed and predicting no change gives 0.44. That supports a large change's direction, and not its size. The other quantities are unchecked. Measured with Sr alone, in other stacks: the most negative of five caps of unknown dose (Kirsch et al., Applied Physics Letters, 2008), whose shifts were 0.25 to 0.6 V in size (Sivasubramani et al., VLSI Symposium 2007). No measured shift was compared for Th.", "limits": "There is no silicon channel, gate metal or fixed charge, and the layer was put at the interface by hand. The potentials have no explicit long-range electrostatics. PET-MAD's energies favour large dipoles more than r²SCAN's do, so it probably exaggerates differences between layers. The slab's free faces can set its gap. The melt's height is fixed by an assumed volume for each oxide, which the added thickness mostly repeats.", "note": "This is one small glass. Its step scatters from glass to glass by 0.6 to 1.2 V, depending on the layer, so only the mean of many is a prediction. A state's shares are as the DFT code divides it among the atoms, and another division would give other shares.", "zero_of_the_shifts": "The blank only adds HfO₂ to HfO₂, which should shift nothing, yet its vacuum step lies 0.26 ± 0.05 V from that of the stack with no layer, for an unknown cause. So the zero of these shifts is unsure by about that much, and those from the blank were mostly more negative than the measured ones.", "threshold_shift_of_all_cells_V": {"mean": -0.555, "standard_error": 0.072, "cells": 128, "mean_from_the_stack_with_no_layer": -0.291}, "r2SCAN": {"vacuum_step_hafnia_less_silica_eV": -1.378, "slab_gap_eV": 3.224, "highest_filled_state_shares": {"O": 0.93, "Si": 0.03, "Hf": 0.0, "Th": 0.02, "Sr": 0.02}, "lowest_empty_state_shares": {"O": 0.4, "Si": 0.0, "Hf": 0.6, "Th": 0.0, "Sr": 0.0}, "threshold_shift_V": -0.302, "largest_force_left_eV_per_angstrom": 1.481, "dopants": {"Sr": {"effective_coordination_number": 5.05, "oxygen_bond_angstrom": 2.531, "share_of_its_oxygens_on_Si": 0.9, "share_of_its_oxygens_on_Hf": 0.2}, "Th": {"effective_coordination_number": 5.82, "oxygen_bond_angstrom": 2.364, "share_of_its_oxygens_on_Si": 0.57, "share_of_its_oxygens_on_Hf": 0.39}}, "Si_O_Si_bridges": 39, "oxygens_on_one_Si": 18, "O_O_bonds": 0}, "structure_from_the_learned_potentials": {"cell_angstrom": [10.5, 10.5, 29.0], "elements": "O O Si O O Si O Si Si O O O Si O O O O O O O O O O Si O O O O O Si Si O Si Si O O O O Si O O O O Si Si O Si Si Si O O Si Si O Si O O O Si O O O Si O Si O O Si O O O Si O O Hf O O O Hf O Hf O O O O O O Hf O O Hf O O O O O Hf O Hf O Hf O Hf O Hf Hf O Hf Hf Hf O Hf O O Hf O O Hf O Hf O Hf O O O O O O O O Hf Hf O Hf O O O O Hf O Hf O O O O O Th O O O O O Sr Th Th O Th O O O O Sr O O Th Th", "tags": "1011100100000111101111000110011001011110001000101000001011010010000110101212212112111221121111211222112222122221212121221122122111121112222112121111111111111111111111", "positions_angstrom": [[6.992, 7.009, 11.199], [4.267, 9.809, 8.67], [4.022, 1.427, 11.134], [6.235, 4.17, 15.512], [1.522, 4.62, 14.758], [1.011, 0.326, 6.623], [6.202, 9.382, 6.75], [6.772, 0.396, 11.412], [4.406, 6.244, 7.092], [1.91, 1.123, 5.521], [3.037, 5.492, 7.482], [6.726, 3.792, 5.062], [10.164, 8.204, 6.51], [1.1, 6.48, 9.82], [2.652, 5.078, 17.249], [2.792, 0.899, 10.103], [9.259, 3.739, 11.141], [7.624, 4.59, 7.48], [2.452, 8.799, 10.233], [8.486, 2.596, 14.716], [4.036, 2.673, 14.258], [3.755, 2.956, 11.426], [8.337, 10.475, 7.74], [10.288, 6.881, 9.052], [7.386, 8.302, 8.789], [2.014, 4.102, 9.3], [7.65, 9.614, 10.924], [5.408, 3.419, 7.344], [9.9, 5.67, 8.046], [3.251, 7.868, 11.35], [6.676, 6.349, 12.65], [10.489, 1.35, 7.328], [3.357, 1.663, 6.048], [2.043, 5.348, 10.421], [8.288, 2.269, 6.408], [1.527, 4.702, 11.812], [3.348, 6.277, 10.812], [8.57, 2.771, 17.466], [7.814, 8.089, 10.333], [9.252, 4.658, 5.558], [2.946, 2.609, 7.329], [0.332, 9.541, 5.897], [5.427, 0.818, 10.574], [2.288, 4.052, 7.658], [7.985, 3.82, 6.09], [8.599, 2.178, 9.044], [8.064, 2.998, 10.368], [4.647, 9.438, 7.129], [2.779, 10.025, 9.218], [0.233, 6.815, 5.875], [1.908, 10.267, 7.847], [6.268, 4.406, 8.333], [8.918, 1.454, 7.647], [4.84, 5.424, 5.726], [3.008, 1.417, 13.827], [10.433, 8.205, 8.124], [2.504, 7.711, 12.807], [6.748, 3.845, 9.787], [7.622, 9.087, 7.404], [9.274, 7.368, 10.228], [4.16, 0.255, 6.276], [5.475, 5.844, 8.3], [9.158, 2.062, 16.124], [4.175, 7.852, 6.882], [10.364, 5.351, 6.514], [8.543, 8.26, 6.351], [1.026, 4.237, 6.656], [1.212, 8.025, 13.863], [5.453, 5.298, 12.612], [4.233, 2.712, 5.132], [7.602, 1.813, 11.42], [5.255, 3.833, 5.747], [0.111, 7.698, 20.183], [6.494, 0.84, 23.878], [1.702, 2.375, 19.826], [6.497, 4.339, 23.888], [1.243, 0.838, 23.878], [4.18, 6.289, 14.994], [2.538, 9.58, 23.509], [0.224, 2.436, 15.933], [4.003, 4.124, 18.408], [9.264, 2.587, 22.118], [5.925, 10.181, 18.133], [8.599, 8.039, 16.286], [7.866, 1.234, 19.787], [8.935, 7.839, 23.93], [6.542, 6.086, 21.926], [6.528, 5.989, 19.638], [5.234, 4.346, 20.228], [6.539, 9.589, 21.92], [0.696, 4.368, 16.601], [5.366, 2.547, 18.15], [2.63, 4.29, 19.9], [7.891, 6.393, 18.274], [6.543, 2.596, 21.924], [2.614, 0.504, 19.922], [1.264, 5.868, 19.787], [1.291, 6.084, 21.926], [2.541, 2.583, 23.512], [6.495, 7.841, 23.879], [7.3, 9.643, 16.689], [10.458, 4.3, 20.374], [7.79, 9.586, 23.504], [4.011, 9.582, 22.118], [10.377, 0.837, 22.404], [7.791, 2.585, 23.508], [6.146, 0.318, 15.475], [7.791, 6.086, 23.511], [2.539, 6.081, 23.513], [10.376, 7.836, 22.405], [3.684, 7.833, 23.936], [9.316, 2.792, 19.348], [3.689, 4.332, 23.938], [0.562, 3.124, 18.33], [5.125, 7.834, 22.408], [5.95, 7.886, 20.151], [4.013, 6.084, 22.125], [1.696, 9.146, 19.517], [1.242, 7.833, 23.881], [10.38, 4.337, 22.408], [2.961, 2.297, 18.145], [6.855, 9.798, 19.861], [8.935, 0.834, 23.929], [9.262, 9.588, 22.113], [7.76, 4.081, 19.783], [3.683, 0.828, 23.931], [1.293, 2.593, 21.925], [0.012, 1.278, 20.195], [2.61, 7.355, 19.314], [5.266, 0.803, 20.288], [9.534, 7.67, 18.062], [5.13, 4.336, 22.412], [8.223, 9.141, 18.636], [6.409, 2.601, 19.834], [0.476, 9.13, 18.001], [4.016, 2.586, 22.125], [1.289, 9.584, 21.922], [8.939, 4.335, 23.932], [5.125, 0.834, 22.406], [5.216, 5.802, 18.047], [4.115, 0.672, 18.498], [1.246, 4.336, 23.886], [5.792, 8.207, 16.202], [9.263, 6.086, 22.122], [1.956, 7.921, 15.367], [0.629, 9.472, 13.716], [3.456, 4.804, 13.452], [4.65, 8.497, 11.79], [1.618, 2.02, 13.362], [0.193, 6.795, 13.532], [7.903, 5.547, 13.409], [6.382, 0.189, 12.963], [0.946, 10.384, 15.857], [6.349, 2.294, 14.432], [10.027, 4.774, 13.482], [8.867, 0.456, 16.258], [3.543, 7.278, 16.865], [3.238, 0.249, 14.934], [3.142, 9.533, 17.886], [3.75, 0.61, 12.552], [6.487, 7.529, 13.774], [0.986, 2.364, 11.111], [0.273, 6.004, 18.02], [9.499, 5.113, 15.718], [7.174, 6.125, 15.802], [4.91, 9.195, 13.966]]}, "structure_after_r2SCAN": {"cell_angstrom": [10.5, 10.5, 29.0], "elements": "O O Si O O Si O Si Si O O O Si O O O O O O O O O O Si O O O O O Si Si O Si Si O O O O Si O O O O Si Si O Si Si Si O O Si Si O Si O O O Si O O O Si O Si O O Si O O O Si O O Hf O O O Hf O Hf O O O O O O Hf O O Hf O O O O O Hf O Hf O Hf O Hf O Hf Hf O Hf Hf Hf O Hf O O Hf O O Hf O Hf O Hf O O O O O O O O Hf Hf O Hf O O O O Hf O Hf O O O O O Th O O O O O Sr Th Th O Th O O O O Sr O O Th Th", "tags": "1011100100000111101111000110011001011110001000101000001011010010000110101212212112111221121111211222112222122221212121221122122111121112222112121111111111111111111111", "positions_angstrom": [[6.754, 7.112, 11.045], [4.267, 9.809, 8.67], [4.24, 1.316, 11.131], [5.222, 4.831, 14.992], [1.003, 5.121, 14.55], [1.011, 0.326, 6.623], [6.202, 9.382, 6.75], [6.892, 0.294, 11.425], [4.406, 6.244, 7.092], [1.91, 1.123, 5.521], [3.037, 5.492, 7.482], [6.726, 3.792, 5.062], [10.164, 8.204, 6.51], [0.944, 6.316, 9.943], [2.178, 5.792, 16.787], [2.922, 0.975, 10.118], [9.247, 3.697, 11.105], [7.624, 4.59, 7.48], [2.24, 8.876, 10.121], [7.754, 3.141, 14.41], [3.404, 2.835, 14.25], [4.643, 2.827, 11.528], [8.337, 10.475, 7.74], [10.288, 6.881, 9.052], [7.386, 8.302, 8.789], [2.062, 4.043, 9.293], [7.854, 9.598, 10.93], [5.408, 3.419, 7.344], [9.9, 5.67, 8.046], [2.97, 7.838, 11.196], [6.273, 6.401, 12.421], [10.489, 1.35, 7.328], [3.357, 1.663, 6.048], [2.098, 5.301, 10.411], [8.288, 2.269, 6.408], [1.768, 4.542, 11.797], [3.293, 6.403, 10.45], [7.947, 3.363, 17.132], [7.809, 8.077, 10.316], [9.252, 4.658, 5.558], [2.946, 2.609, 7.329], [0.332, 9.541, 5.897], [5.497, 0.441, 10.574], [2.288, 4.052, 7.658], [7.985, 3.82, 6.09], [8.599, 2.178, 9.044], [8.03, 2.983, 10.337], [4.647, 9.438, 7.129], [2.786, 10.086, 9.211], [0.233, 6.815, 5.875], [1.908, 10.267, 7.847], [6.268, 4.406, 8.333], [8.918, 1.454, 7.647], [4.84, 5.424, 5.726], [2.671, 1.424, 13.827], [10.433, 8.205, 8.124], [1.993, 7.454, 12.478], [6.755, 3.868, 9.786], [7.622, 9.087, 7.404], [9.208, 7.29, 10.196], [4.16, 0.255, 6.276], [5.475, 5.844, 8.3], [8.533, 2.704, 15.772], [4.175, 7.852, 6.882], [10.364, 5.351, 6.514], [8.543, 8.26, 6.351], [1.026, 4.237, 6.656], [0.608, 7.997, 13.338], [4.815, 5.712, 12.428], [4.233, 2.712, 5.132], [7.547, 1.805, 11.361], [5.255, 3.833, 5.747], [-0.44, 8.447, 19.87], [5.91, 1.554, 23.529], [1.121, 3.127, 19.455], [5.913, 5.054, 23.539], [0.658, 1.552, 23.53], [3.73, 7.415, 14.769], [1.954, 10.295, 23.16], [-0.496, 3.309, 15.37], [3.474, 4.855, 18.035], [8.68, 3.302, 21.77], [5.406, 10.936, 17.778], [8.215, 8.778, 15.955], [7.284, 1.938, 19.486], [8.351, 8.554, 23.582], [5.958, 6.801, 21.577], [5.959, 6.712, 19.284], [4.651, 5.059, 19.886], [5.955, 10.304, 21.572], [0.105, 5.115, 16.344], [4.815, 3.282, 17.816], [2.035, 5.05, 19.489], [7.394, 7.108, 17.991], [5.959, 3.311, 21.575], [2.034, 1.271, 19.567], [0.669, 6.612, 19.498], [0.706, 6.798, 21.577], [1.957, 3.298, 23.163], [5.91, 8.555, 23.531], [6.808, 10.425, 16.343], [9.912, 4.961, 20.01], [7.206, 10.301, 23.156], [3.426, 10.297, 21.77], [9.792, 1.552, 22.056], [7.207, 3.3, 23.16], [5.735, 1.129, 15.153], [7.207, 6.801, 23.162], [1.955, 6.796, 23.165], [9.792, 8.551, 22.056], [3.1, 8.548, 23.587], [8.719, 3.452, 18.997], [3.105, 5.047, 23.589], [-0.052, 3.773, 17.916], [4.541, 8.549, 22.06], [5.402, 8.599, 19.803], [3.429, 6.799, 21.777], [1.16, 9.886, 19.217], [0.658, 8.548, 23.532], [9.795, 5.052, 22.06], [2.405, 3.045, 17.813], [6.297, 10.514, 19.497], [8.351, 1.549, 23.581], [8.678, 10.302, 21.764], [7.192, 4.778, 19.408], [3.099, 1.543, 23.583], [0.709, 3.308, 21.576], [-0.556, 1.984, 19.856], [2.047, 8.036, 19.037], [4.678, 1.521, 19.934], [9.023, 8.44, 17.702], [4.546, 5.051, 22.064], [7.732, 9.888, 18.332], [5.828, 3.315, 19.5], [0.093, 9.76, 17.591], [3.431, 3.301, 21.776], [0.705, 10.299, 21.573], [8.354, 5.049, 23.583], [4.54, 1.549, 22.057], [4.69, 6.538, 17.692], [3.562, 1.41, 18.135], [0.662, 5.051, 23.538], [5.566, 8.868, 15.894], [8.679, 6.801, 21.773], [1.046, 8.067, 14.978], [0.188, 9.453, 12.895], [3.146, 5.355, 13.856], [4.257, 8.556, 11.795], [1.197, 1.71, 13.288], [-0.478, 6.826, 13.027], [7.332, 5.27, 12.947], [6.476, 0.146, 12.954], [0.079, 10.595, 14.908], [5.682, 2.863, 13.71], [9.507, 4.767, 13.301], [8.509, 1.085, 15.905], [2.708, 8.096, 16.59], [2.786, 0.196, 14.895], [2.715, 10.151, 17.745], [3.671, 0.732, 12.616], [6.355, 7.568, 13.596], [0.893, 2.308, 11.02], [-0.21, 6.749, 17.686], [8.853, 5.774, 15.5], [6.682, 6.616, 15.65], [4.743, 9.387, 13.821]]}, "run_times": ["melt and quench of 2 cells with the learned potential PET-MAD, 64 runs (166 atoms): 2,112 to 5,669 s each on 4 vCPUs (AMD EPYC, Intel Xeon).", "r²SCAN relaxation, 128 runs (166 atoms): 172 to 1,540 s each on 16 vCPUs (AMD EPYC, Intel Xeon).", "HSE06 single point, 4 runs (166 atoms): 456 to 964 s each on 16 vCPUs (AMD EPYC, Intel Xeon)."]}